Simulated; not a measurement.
{"formula": "Ag2ZnSiTe4", "space_group": "I-4", "property": "surface energy and band edges", "of": {"face": "(1 1 2)", "terminations": ["half a plane of Te, with Te at 0.09 Å and 2 Te at 0.23 Å beneath it as cut", "half a plane of Te, with Ag2ZnSi at 2.53 Å beneath it as cut"]}, "method": {"name": "r²SCAN+rVV10 on a slab", "program": "dft"}, "notes": ["The cut leaves half of one plane on each side, and a face that ends in a whole plane can have very different values.", "The cut breaks 4.5 Ag–Te (2.75 to 2.79 Å), 2.3 Zn–Te (2.63 Å) and 0.8 Si–Te (2.53 Å) bonds per nm², for the two new faces together.", "The slab's two sides differ, so its energy and stress are their means, and any pair of numbers is in the order of the terminations.", "The slab is bare and stoichiometric. A learned potential (PET-OMat) chose its cut.", "The values leave out spin–orbit coupling.", "The remaining notes are on the crystal's structure and ground state.", "r²SCAN+rVV10 puts Cu's and Ag's filled d levels too high, so such a compound's gap is typically 0.6 to 1.1 eV too narrow, and can close.", "With spin–orbit coupling a gap in r²SCAN+rVV10 is usually too narrow, so it needn't be nearer the real one than the gap without."], "caution": "Some of these results are doubtful; see the notes after them.", "values": {"mean_surface_energy_J_per_m2": null, "ionisation_energy_eV": null, "electron_affinity_eV": null}, "structure": {"cell": {"a": 6.303, "c": 11.816}, "sites": [["Ag", "2a", 0, 0, 0], ["Ag", "2c", 0, 0.5, 0.25], ["Zn", "2b", 0, 0, 0.5], ["Si", "2d", 0, 0.5, 0.75], ["Te", "8g", 0.2243, 0.2593, 0.6269]], "relaxed_in": "r²SCAN+rVV10", "starting_structure": "a calculated one, made by putting other elements into a structure from the Materials Project or the Crystallography Open Database and relaxing it with the learned potential PET-OMat", "slab": {"atoms": 80, "thickness_A": 17.8, "surface_cell": {"a": 8.91, "b": 14.8, "gamma": 90.0}}}, "ground_state": {"method": "r²SCAN+rVV10", "program": "dft", "energy_above_hull_meV_per_atom": 1, "magnetic_order": "none"}, "notes_on_the_results": {"notes": ["As cut, the slab has an electric field inside, from a polar cut or from charge that passes between its sides, and it wasn't relaxed. Another termination of this face needn't have one. Such a field tilts a slab's levels, and makes its energy depend on its thickness. So its figures are unreliable, and none is given as a value."], "on_the_method": {"known_error": "None applies, since it gives no value."}}, "run_times": {"this_property": ["The learned potential PET-OMat, first guess at the structure, which DFT may not use (8 atoms): 7 s on 4 vCPUs (Intel Xeon).", "The learned potential PET-OMat, screening and relaxations of candidate slabs, 5 runs (at most 128 atoms): from 52 s (1 face) to 8.8 min (14 faces) on 16 vCPUs, summing to 13 min.", "r²SCAN+rVV10 single point, 28 runs: from 16 s (16 atoms, 30 k-points) to 8.1 min (64 atoms, 40 k-points, cell with vacuum) on 16 vCPUs, summing to 56 min.", "r²SCAN+rVV10 single point, 10 runs: from 10 s (8 atoms, 54 k-points) to 3.5 min (8 atoms, 891 k-points) on 4 vCPUs, summing to 6.5 min.", "r²SCAN+rVV10 relaxation in a fixed cell, 4 runs (cell with vacuum): from 53 s (40 atoms, 6 k-points, 8 steps) to 2.5 min (80 atoms, 4 k-points, 7 steps) on 16 vCPUs (AMD EPYC), summing to 5.8 min.", "r²SCAN+rVV10 single point with band energies, 2 runs (cell with vacuum): 1.7 min (40 atoms, 9 k-points, bands at 20 k-points) and 7.1 min (80 atoms, 6 k-points, bands at 14 k-points) on 16 vCPUs (AMD EPYC).", "r²SCAN+rVV10 single point with band energies, 2 runs (8 atoms, bands at 1 k-point): 9 s (32 k-points) and 12 s (75 k-points) on 4 vCPUs (AMD EPYC).", "HSE06 single point with band energies (8 atoms, 75 k-points, bands at 4 k-points): 33 s on 16 vCPUs (AMD EPYC).", "HSE06 single point (24 atoms, 4 k-points, cell with vacuum): 7.8 min on 16 vCPUs (Intel Xeon).", "Together these used 25 vCPU-hours.", "These runs were for 9 cuts of its faces together."]}}